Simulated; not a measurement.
{"formula": "Ca2Pt", "space_group": "Fm-3m", "property": "relaxed structure and formation energy", "method": {"name": "r²SCAN", "program": "our DFT code", "known_error": "On alloys and other crystals with few anions or none in our tests, it missed measured formation enthalpies by 0.05 eV per atom and volumes by 1.5% on average. Its competing phases and elements may have used any of our builds. Put on one zero, their energies agreed within 0.13 meV per atom in nine of ten, but about one magnetic run in fifty ended in another state."}, "notes": ["A learned potential took the relaxation's first steps, and DFT finished it. No distortion of lower symmetry was looked for, except any that an order of spins or orbitals brings, so the crystal may be unstable against one.", "The values with spin–orbit coupling rest on a further run, with no atom moved. All the others leave it out. In our tests on six compounds, our DFT code and VASP differed by 0.01 eV per atom on average in the coupling's effect on the formation energy.", "The hull is built from a list of measured and predicted phases of these elements, in the same method. Most of those were relaxed by a learned potential and then loosely by DFT, which in a few left the potential's cell as it was.", "In our tests the cohesive energies of 22 transition metals missed by 0.4 eV per atom on average, and a compound carries its elements' errors in proportion.", "The states at the Fermi level are averaged over about 0.1 eV.", "The formation energy is relative to fcc Ca and fcc Pt."], "values": {"formation_energy_eV_per_atom": -0.804, "energy_above_hull_meV_per_atom": 13, "cohesive_energy_eV_per_atom": 4.09, "band_gap_eV": 0.0, "states_at_fermi_level_per_eV_per_atom": 0.22, "unenhanced_sommerfeld_coefficient_mJ_per_K2_per_mol_of_atoms": 0.52, "density_g_per_cm3": 5.48, "volume_Å3_per_atom": 27.82, "magnetic_order": "none", "formation_energy_with_spin_orbit_eV_per_atom": -0.77, "band_gap_with_spin_orbit_eV": 0.0, "states_at_fermi_level_with_spin_orbit_per_eV_per_atom": 0.21, "dimensions_of_bonding": 3, "is_polar": false, "nearest_neighbours_Å": {"Ca–Pt": 3.0}, "neighbours": {"Ca": "4 Pt at 3.00 Å and 6 Ca at 3.47 Å", "Pt": "8 Ca at 3.00 Å [cube]"}, "lowest_mixture_of_other_formulas": [{"formula": "Ca7Pt3", "space_group": "Pnma", "share_of_atoms": 0.667, "formation_energy_eV_per_atom": -0.769, "structure_is_by_analogy": true}, {"formula": "Ca3Pt2", "space_group": "R-3", "share_of_atoms": 0.333, "formation_energy_eV_per_atom": -0.911, "structure_is_from": "the Materials Project"}], "energy_above_that_mixture_meV_per_atom": 13}, "structure": {"cell": {"a": 6.937}, "sites": [["Ca", "8c", 0.25, 0.25, 0.25], ["Pt", "4a", 0, 0, 0]], "relaxed_in": "r²SCAN", "before_relaxation": {"source": "a calculated one from the Alexandria database", "space_group": "Fm-3m", "cell": {"a": 6.982}, "sites": [["Ca", "8c", 0.25, 0.25, 0.25], ["Pt", "4a", 0, 0, 0]]}}, "notes_on_the_results": {"notes": ["Another structure of this formula, one built by analogy with a form of Yb₂Pt, in space group Pnma, lies 1 meV per atom below the crystal, which counts as a tie, and its volume is about 7% smaller.", "No lower state came from starting with parallel spins.", "Its electrons could fill whole bands, but these overlap the next by at least 0.81 eV."]}, "run_times": {"relaxation_and_ground_state": ["The learned potential PET-MAD, first guess at the structure, which DFT may not use (3 atoms): 9 s on 4 vCPUs (AMD EPYC).", "Our DFT code, r²SCAN single point, 4 runs (3 atoms): from 4 s (7×7×7 k-mesh, light settings) to 7 s (7×7×7 k-mesh, spin-polarised, light settings) on 4 vCPUs (AMD EPYC), summing to 21 s.", "Our DFT code, r²SCAN relaxation, 2 runs (3 atoms, 4 steps): 6 s (432 k-points) and 13 s (14×14×14 k-mesh) on 4 vCPUs (AMD EPYC).", "Our DFT code, r²SCAN single point with band energies, 3 runs (3 atoms, 8×8×8 k-mesh): from 5 s (bands at 9 k-points) to 8 s (bands at 299 k-points) on 4 vCPUs (AMD EPYC), summing to 21 s.", "Our DFT code, r²SCAN single point with density of states (3 atoms, 12×12×12 k-mesh): 8 s on 4 vCPUs (AMD EPYC).", "Our DFT code, r²SCAN+SOC single point with density of states (3 atoms, 12×12×12 k-mesh): 10 s on 16 vCPUs (AMD EPYC).", "Together these used 7.9 vCPU-minutes."]}}